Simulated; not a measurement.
{"formula": "K2Co(H2P2O7)2·2H2O", "space_group": "P-1", "property": "magnetic ground state among collinear orders", "method": {"name": "r²SCAN+U (U = 2.3 eV on Co)", "program": "dft", "known_error": "On oxides and halides with a U in our tests, it told rightly whether a magnet has a net moment or is an antiferromagnet in 158 of 184, missed measured ordered moments by 0.3 μB on average, and gave an order to 10 of 11 that really have none. Its competing phases and elements may have used one too. Put on one zero, their energies agreed within 0.13 meV per atom in nine of ten, but about one magnetic run in fifty ended in another state."}, "notes": ["The moments are spins alone, and a site's is that within a sphere whose radius is about 0.4 of its atom's shortest bond.", "In our tests on oxides, the gap in r²SCAN with a U missed measured ones by 0.5 eV on average, and was about as often too wide as too narrow."], "caution": "Some of these results are doubtful; see the notes after them.", "structure": {"cell": {"a": 6.84, "b": 7.387, "c": 7.556, "alpha": 80.02, "beta": 72.37, "gamma": 82.78}, "sites": [["K", "2i", 0.3881, 0.7586, 0.2001], ["Co", "1a", 0, 0, 0], ["H", "2i", 0.1272, 0.1761, 0.6424], ["H", "2i", 0.1124, 0.3143, 0.7838], ["H", "2i", 0.2501, 0.4513, 0.0308], ["H", "2i", 0.4477, 0.2267, 0.4277], ["P", "2i", 0.1786, 0.2226, 0.2558], ["P", "2i", 0.2499, 0.6863, 0.74], ["O", "2i", 0.0496, 0.2086, 0.7668], ["O", "2i", 0.063, 0.7345, 0.6469], ["O", "2i", 0.2075, 0.1024, 0.1071], ["O", "2i", 0.2424, 0.8215, 0.8694], ["O", "2i", 0.2411, 0.487, 0.8308], ["O", "2i", 0.2655, 0.1447, 0.4157], ["O", "2i", 0.2669, 0.4141, 0.1631], ["O", "2i", 0.4345, 0.7092, 0.5585]], "relaxed_in": "r²SCAN+U (U = 2.3 eV on Co)", "starting_structure": "a measured one from the Crystallography Open Database"}, "values": {"magnetic_order": "ferromagnetic", "kind_of_order_is_decided_in_this_method": false, "net_moment_μB_per_formula_unit": 3.0, "magnetisation_T": 0.098, "site_moments_μB": {"Co": 2.66}, "list_of_orders": [{"order": "spins opposed in none of the Co–Co pairs at 6.84 Å, all at 7.39 Å and all at 7.56 Å", "energy_meV_per_magnetic_atom": -0.1}, {"order": "spins opposed in all of the Co–Co pairs at 6.84 Å, all at 7.39 Å and all at 7.56 Å", "energy_meV_per_magnetic_atom": -0.1}, {"order": "spins opposed in none of the Co–Co pairs at 6.84 Å, none at 7.39 Å and all at 7.56 Å", "energy_meV_per_magnetic_atom": -0.1}, {"order": "spins opposed in all of the Co–Co pairs at 6.84 Å, none at 7.39 Å and all at 7.56 Å", "energy_meV_per_magnetic_atom": -0.1}, {"order": "parallel spins", "energy_meV_per_magnetic_atom": 0}]}, "ground_state": {"method": "r²SCAN+U", "program": "dft", "energy_above_hull_meV_per_atom": 0}, "notes_on_the_results": {"notes": ["By their coarse meshes of k-points, the list's energies can be several meV off.", "The lowest orders that were compared lie within 1 meV per magnetic atom of each other, so in this method the crystal would order only below about 10 K, if at all, unless other pairs of spins couple more strongly.", "The magnetic order is undecided, since the lowest states are too close to rank with confidence. One of them has opposed spins and no net moment, and the values are for another.", "No state is clearly lower than this one, of those found from nine collinear starts. The list's distances and energies, per Co, are from rougher runs with fewer k-points, on the structure relaxed from parallel spins. With the full k-points, and relaxed only where that promised a gain, the best other state lies 0.1 meV per Co lower. That is so slight that parallel spins are shown by convention. The list leaves out further states, from 0.0 up.", "The electrons with a U may settle in several states, and this is the lowest that a search found in this cell."]}}